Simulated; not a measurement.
{"formula": "Sr2ScMoO6", "space_group": "P2_1/c", "property": "magnetic ordering temperature, exchange couplings and magnons", "method": {"name": "r²SCAN+U (U = 2.7 eV on Mo) fit to collinear orders' energies, with a classical Monte Carlo", "program": "The DFT code and UppASD 6.0.2", "known_error": "On oxides and fluorides with a U it was mostly too low, and came within a quarter of the measured ordering temperature for 7 of 9 in our first test but only 1 of 11 in a second, where it gave 0.1 to 2 times the measured one, and it was far too high for a ferromagnetic iodide."}, "notes": ["The couplings are from the energies of collinear orders, with the relaxed crystal held. 17 runs were made, in cells of up to 40 atoms. The k-meshes have 36 to 72 points.", "The Curie–Weiss temperature is much rougher than an ordering temperature, and can have the wrong sign where couplings compete.", "A coupling's neighbours are the number of such pairs that an atom of its first site has, on average.", "With the same couplings, quantum spins S would have mean-field and Curie–Weiss temperatures (S + 1)/S times as large as these classical ones.", "With a U the couplings and magnons may still be too strong. Classical spins order too low, which can hide that in the temperature.", "The remaining notes are on the crystal's structure and ground state.", "The gap in r²SCAN+U may be too narrow, but a U on Mo or W can also open a gap in a crystal that is really a metal.", "r²SCAN+U can choose the wrong magnetic order, or give one to a crystal that really has none.", "A U can give moments to a compound with one d electron that really has none, as it does the metal SrVO₃, and VO₂, whose ions really pair."], "caution": "Some of these results are doubtful; see the notes after them.", "values": {"curie_temperature_K": 20, "mean_field_temperature_K": 32, "curie_weiss_temperature_K": 32, "model_keeps_the_order": true, "magnon_bandwidth_meV": 47, "spin_wave_stiffness_meV_Å2": 49, "exchange_stiffness_pJ_per_m": 0.15, "mean_spins_with_what_they_induce_μB": {"Mo": 1.0}, "chief_couplings": [{"pair": "Mo–Mo", "distance_Å": 5.67, "neighbours": 4, "J_meV": 1.55}, {"pair": "Mo–Mo", "distance_Å": 5.7, "neighbours": 4, "J_meV": 1.4}, {"pair": "Mo–Mo", "distance_Å": 8.0, "neighbours": 2, "J_meV": -0.83}, {"pair": "Mo–Mo", "distance_Å": 8.08, "neighbours": 2, "J_meV": -0.94}]}, "structure": {"cell": {"a": 5.652, "b": 5.655, "c": 9.889, "beta": 125.17}, "sites": [["Sr", "4e", 0.2508, 0.0213, 0.7517], ["Sc", "2a", 0, 0, 0], ["Mo", "2d", 0.5, 0, 0.5], ["O", "4e", 0.2085, 0.2055, 0.4759], ["O", "4e", 0.2591, 0.7212, 0.4725], ["O", "4e", 0.3063, 0.008, 0.255]], "relaxed_in": "r²SCAN+U (U = 2.7 eV on Mo)", "starting_structure": "a calculated one from the Alexandria database"}, "ground_state": {"method": "r²SCAN+U", "program": "dft", "energy_above_hull_meV_per_atom": 0, "magnetic_order": "ferromagnetic"}, "notes_on_the_results": {"notes": ["They are fitted to E = −Σ J e·e over pairs of unit vectors, so a positive J favours parallel spins. There are 6 couplings, out to 8.1 Å, which take in those of longer bonds. Of the couplings, 2 are too small to tell from none, and taken as none. The fit has no separate term for one bond within that reach. The fit misses the energies by 0.21 meV per spin, where those energies span 12 meV per spin. So large a misfit could hide weak couplings that matter, so the results are rough.", "All of one atom's couplings add up to: Mo +8.28 meV.", "In the model this order is stable against every small turn, so no spiral, canting or other order lies lower.", "The magnons are from linear spin-wave theory without anisotropy. Their stiffness is the geometric mean of three principal values that run from 40 to 72 meV Å²."]}, "run_times": {"this_property": ["r²SCAN+U single point, 17 runs (spin-polarised): from 13 s (20 atoms, 72 k-points) to 65 s (40 atoms, 36 k-points) on 16 vCPUs (AMD EPYC), summing to 9.3 min.", "UppASD, classical Heisenberg Monte Carlo temperature scan with the model's ground state and spin waves (2 spins and 12 couplings per cell, supercells of some thousands of spins): 16 s on 16 vCPUs (Intel Xeon).", "Together these used 2.6 vCPU-hours."]}}